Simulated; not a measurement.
{"material": "amorphous GaNdO₃ on InGaAs₂", "family": "amorphous insulators on silicon, germanium and other cubic channels", "design": {"channel": "InGaAs2", "host": "Ga", "guest": "Nd", "share": 0.5, "nitrogen": 0}, "what": "one cell of amorphous GaNdO₃", "formula": "Ga21Nd21O63", "method": "Quenched from the melt with the learned potential PET-MAD, which also gave the vibrations, and relaxed with its cell in r²SCAN (our DFT code). The gap with vibrations is from one snapshot, so its difference from the gap at rest is noisy. A gap is at Γ. It passes over one filled level for every 20 anions, and up to as many empty ones that are spread over fewer than ten atoms. The optical permittivity is from r²SCAN in VASP.", "check_against_measurements": {"summary": "This method failed its check, against internal photoemission from one group on 12 channels and photoemission from seven groups on silicon. Between channels, a change in the insulator's conduction edge over the channel's valence edge was 0.68 eV off (root mean square), where 0.5 was allowed and predicting no change gives 0.70. A change of insulator was 0.69 eV off for electrons, against 0.64, and 0.87 for holes, against 0.92. Without silica, both were about twice as far off as predicting no change. Against internal photoemission, the conduction edges of insulators other than silica lay 0.5 eV too low on silicon, on average, and 0.5 eV too high on germanium. Barriers for holes were 0.7 eV too high on average, and Al₂O₃'s and HfO₂'s on silicon 0.9 to 2.3 eV too high. Nine of the alloy channels weren't compared, SiGe among them. The channel's gap, which the barrier for electrons subtracts, is unchecked, as are the density, the permittivity and the bonds.", "properties": {}}, "known_limit": "Where our DFT code holds a lanthanide's 4f shell in the core, it uses pslibrary's PAW files with an added f projector. That projector was set by agreement with VASP, so a repeat in VASP isn't wholly independent.", "caveats": ["The learned potential treated Nd as La. DFT has Nd with its 4f shell in the core, so the edges leave out any 4f levels.", "By our own rule, a cell is partly crystallised if its cations' strongest Bragg peak is over half a perfect crystal's. Glassy ones have 0.15 to 0.4 of it, and some lie between.", "The hybrid's gaps of these glasses can miss those of real films by about 2 eV either way. Silica's is 9.9 eV against a measured 8.9 (Afanas'ev and Stesmans, 2000)."], "quench_ps": 13.8, "partly_crystallised": false, "density_g_cm3": 5.951, "optical_permittivity_zz": 3.725, "gap_ev": {"r2scan": 3.352, "hse06": 4.363, "dielectric_dependent_pbe0": 5.265, "dielectric_dependent_pbe0_with_vibrations": 5.327}, "cations": {"Ga": {"anions_around": 4.143, "median_bond_angstrom": 1.85}, "Nd": {"anions_around": 6.952, "median_bond_angstrom": 2.433}}, "largest_force_left_ev_angstrom": 0.059, "structure_from_learned_potential": {"lattice_angstrom": [[11.669, 0.0, 0.0], [0.0, 11.669, 0.0], [0.0, 0.0, 11.669]], "sites_fractional": [["Ga", 0.0597, 0.9528, 0.5028], ["O", 0.2386, 0.2235, 0.7235], ["O", 0.3647, 0.0074, 0.9615], ["Ga", 0.9612, 0.5688, 0.5632], ["Nd", 0.6037, 0.3499, 0.0032], ["O", 0.9088, 0.069, 0.026], ["O", 0.8798, 0.6683, 0.1605], ["Nd", 0.1665, 0.4405, 0.3595], ["O", 0.0586, 0.5313, 0.2025], ["O", 0.5879, 0.7473, 0.8812], ["O", 0.5131, 0.6298, 0.3724], ["O", 0.6022, 0.2417, 0.3893], ["O", 0.9945, 0.1606, 0.7668], ["O", 0.7375, 0.9232, 0.1132], ["Nd", 0.8397, 0.037, 0.6578], ["Ga", 0.7875, 0.5009, 0.776], ["Nd", 0.4427, 0.4489, 0.7662], ["O", 0.3485, 0.158, 0.4681], ["Ga", 0.1634, 0.6432, 0.1716], ["Nd", 0.657, 0.2728, 0.5856], ["O", 0.9387, 0.3915, 0.3245], ["Ga", 0.3511, 0.1791, 0.6237], ["Ga", 0.297, 0.0813, 0.0852], ["Nd", 0.4974, 0.9309, 0.5439], ["O", 0.2708, 0.6346, 0.0538], ["O", 0.6558, 0.4168, 0.7817], ["O", 0.3337, 0.8867, 0.3921], ["Nd", 0.7384, 0.0193, 0.3654], ["O", 0.0787, 0.6427, 0.6363], ["O", 0.2652, 0.4709, 0.6645], ["O", 0.1183, 0.7892, 0.1479], ["O", 0.8045, 0.1546, 0.2272], ["Ga", 0.6587, 0.8258, 0.7622], ["Ga", 0.9134, 0.553, 0.284], ["O", 0.5842, 0.954, 0.8175], ["Nd", 0.9808, 0.758, 0.7746], ["O", 0.0217, 0.4217, 0.5449], ["O", 0.1346, 0.0844, 0.5594], ["O", 0.3898, 0.0803, 0.2114], ["Nd", 0.1538, 0.0414, 0.7632], ["Ga", 0.6382, 0.6268, 0.9638], ["O", 0.0017, 0.305, 0.0214], ["Ga", 0.2527, 0.7551, 0.4083], ["Ga", 0.2924, 0.3456, 0.0192], ["Nd", 0.93, 0.8591, 0.0554], ["Nd", 0.9362, 0.4924, 0.0191], ["O", 0.0462, 0.907, 0.6589], ["Ga", 0.1078, 0.9127, 0.2545], ["O", 0.4074, 0.8376, 0.1418], ["O", 0.1052, 0.8207, 0.4057], ["Nd", 0.6789, 0.6218, 0.4975], ["Nd", 0.443, 0.5724, 0.1834], ["Ga", 0.7641, 0.0794, 0.0947], ["Ga", 0.2328, 0.6231, 0.6606], ["O", 0.8394, 0.6031, 0.6594], ["O", 0.7827, 0.5955, 0.9087], ["O", 0.5498, 0.3918, 0.1915], ["O", 0.0539, 0.6401, 0.9348], ["O", 0.6636, 0.0402, 0.5496], ["O", 0.9419, 0.6415, 0.4188], ["O", 0.3811, 0.0337, 0.6827], ["O", 0.9158, 0.4145, 0.8144], ["O", 0.78, 0.3793, 0.0749], ["O", 0.3571, 0.4341, 0.4043], ["O", 0.3095, 0.4139, 0.161], ["O", 0.6164, 0.7839, 0.6169], ["O", 0.4201, 0.3, 0.9314], ["O", 0.177, 0.254, 0.3237], ["Nd", 0.0374, 0.1837, 0.1597], ["O", 0.754, 0.7843, 0.352], ["O", 0.1631, 0.9989, 0.1259], ["Nd", 0.2493, 0.8375, 0.991], ["Nd", 0.5635, 0.8945, 0.0212], ["O", 0.5227, 0.5187, 0.5924], ["O", 0.9008, 0.9237, 0.4801], ["Nd", 0.7281, 0.3457, 0.2771], ["O", 0.623, 0.6943, 0.1122], ["O", 0.0972, 0.0364, 0.3517], ["O", 0.2542, 0.6376, 0.3019], ["O", 0.7492, 0.5522, 0.2981], ["O", 0.6462, 0.1367, 0.0071], ["O", 0.0797, 0.8895, 0.9024], ["O", 0.555, 0.953, 0.3461], ["Ga", 0.4216, 0.5553, 0.4785], ["Ga", 0.9136, 0.8017, 0.3762], ["O", 0.4747, 0.2641, 0.6765], ["O", 0.8534, 0.1958, 0.5051], ["Nd", 0.1044, 0.3565, 0.7366], ["O", 0.2647, 0.6804, 0.8059], ["Ga", 0.2011, 0.5865, 0.9181], ["O", 0.5162, 0.5287, 0.9733], ["Ga", 0.4217, 0.9322, 0.2676], ["Ga", 0.7331, 0.6944, 0.2223], ["Nd", 0.4244, 0.2678, 0.302], ["Ga", 0.9014, 0.3397, 0.4753], ["O", 0.7695, 0.4259, 0.5026], ["O", 0.8121, 0.8633, 0.7787], ["O", 0.9458, 0.8957, 0.2486], ["O", 0.2158, 0.4322, 0.9057], ["Ga", 0.1978, 0.1346, 0.4239], ["O", 0.7256, 0.1704, 0.7516], ["O", 0.3139, 0.6738, 0.5323], ["Nd", 0.8604, 0.2265, 0.894], ["Nd", 0.5058, 0.1218, 0.8311], ["O", 0.2183, 0.2102, 0.0504]]}, "structure_after_r2scan": {"lattice_angstrom": [[11.298, 0.017, 0.429], [0.017, 11.879, -0.081], [0.429, -0.081, 11.455]], "sites_fractional": [["Ga", 0.0663, 0.9382, 0.5151], ["O", 0.2118, 0.2222, 0.7383], ["O", 0.3755, 0.009, 0.9648], ["Ga", 0.9599, 0.5563, 0.5704], ["Nd", 0.6151, 0.3621, 0.999], ["O", 0.9106, 0.1047, 0.0334], ["O", 0.8777, 0.7238, 0.0751], ["Nd", 0.1698, 0.4351, 0.3377], ["O", 0.0494, 0.5554, 0.2016], ["O", 0.5727, 0.7456, 0.8835], ["O", 0.5319, 0.6048, 0.3701], ["O", 0.5876, 0.2566, 0.4006], ["O", 0.9482, 0.0857, 0.7877], ["O", 0.7353, 0.9499, 0.1151], ["Nd", 0.8044, 0.0123, 0.6785], ["Ga", 0.78, 0.4874, 0.7711], ["Nd", 0.4439, 0.4393, 0.773], ["O", 0.3197, 0.1828, 0.48], ["Ga", 0.1608, 0.6664, 0.1831], ["Nd", 0.6612, 0.2735, 0.584], ["O", 0.9468, 0.3771, 0.2981], ["Ga", 0.3389, 0.1855, 0.6358], ["Ga", 0.2918, 0.0836, 0.0909], ["Nd", 0.4938, 0.9306, 0.5457], ["O", 0.2695, 0.6456, 0.0556], ["O", 0.6477, 0.4018, 0.7774], ["O", 0.3533, 0.8666, 0.406], ["Nd", 0.7519, 0.0226, 0.3696], ["O", 0.0764, 0.6304, 0.6402], ["O", 0.2708, 0.4785, 0.6782], ["O", 0.1291, 0.8106, 0.1482], ["O", 0.7884, 0.1653, 0.2404], ["Ga", 0.658, 0.81, 0.7588], ["Ga", 0.9158, 0.5331, 0.3072], ["O", 0.6136, 0.9546, 0.8122], ["Nd", 0.9982, 0.7533, 0.7845], ["O", 0.0276, 0.4207, 0.5199], ["O", 0.0866, 0.089, 0.572], ["O", 0.3797, 0.0848, 0.2196], ["Nd", 0.1388, 0.0366, 0.7617], ["Ga", 0.6212, 0.6306, 0.9697], ["O", 0.0287, 0.3369, 0.9756], ["Ga", 0.2509, 0.7498, 0.4163], ["Ga", 0.3082, 0.3438, 0.0241], ["Nd", 0.9458, 0.9065, 0.0618], ["Nd", 0.9186, 0.5054, 0.0321], ["O", 0.1005, 0.8742, 0.6541], ["Ga", 0.1081, 0.9314, 0.2549], ["O", 0.4065, 0.8557, 0.1412], ["O", 0.0934, 0.7996, 0.4035], ["Nd", 0.6832, 0.6253, 0.4964], ["Nd", 0.4435, 0.5628, 0.1953], ["Ga", 0.7538, 0.1048, 0.1], ["Ga", 0.2354, 0.6263, 0.6675], ["O", 0.8227, 0.5933, 0.6605], ["O", 0.7574, 0.5526, 0.9229], ["O", 0.5489, 0.3887, 0.1911], ["O", 0.0566, 0.5822, 0.8938], ["O", 0.6526, 0.0481, 0.5522], ["O", 0.9213, 0.6322, 0.432], ["O", 0.3757, 0.0395, 0.6838], ["O", 0.9061, 0.3917, 0.7747], ["O", 0.799, 0.3439, 0.0703], ["O", 0.3526, 0.4352, 0.403], ["O", 0.3023, 0.4102, 0.1702], ["O", 0.6158, 0.784, 0.61], ["O", 0.4417, 0.2898, 0.9355], ["O", 0.1427, 0.2455, 0.327], ["Nd", 0.0273, 0.2226, 0.1364], ["O", 0.7663, 0.769, 0.3395], ["O", 0.1366, 0.0261, 0.1264], ["Nd", 0.2698, 0.8368, 0.9823], ["Nd", 0.5742, 0.8992, 0.0218], ["O", 0.5286, 0.5181, 0.597], ["O", 0.8988, 0.9139, 0.5023], ["Nd", 0.7219, 0.3496, 0.2774], ["O", 0.6166, 0.703, 0.1162], ["O", 0.1588, 0.0011, 0.3804], ["O", 0.2568, 0.6365, 0.3017], ["O", 0.7863, 0.5508, 0.2248], ["O", 0.6499, 0.1549, 0.9977], ["O", 0.0934, 0.8826, 0.9052], ["O", 0.5583, 0.9699, 0.3473], ["Ga", 0.4256, 0.5436, 0.4849], ["Ga", 0.9197, 0.8, 0.3862], ["O", 0.4692, 0.262, 0.6808], ["O", 0.8445, 0.1963, 0.4895], ["Nd", 0.111, 0.3833, 0.7803], ["O", 0.2648, 0.6935, 0.8117], ["Ga", 0.2137, 0.5856, 0.9229], ["O", 0.502, 0.527, 0.9849], ["Ga", 0.4218, 0.9411, 0.2757], ["Ga", 0.7571, 0.7066, 0.19], ["Nd", 0.4215, 0.2625, 0.3131], ["Ga", 0.9126, 0.3294, 0.4588], ["O", 0.7759, 0.4283, 0.4693], ["O", 0.8178, 0.8315, 0.7741], ["O", 0.9425, 0.9185, 0.2686], ["O", 0.2636, 0.4398, 0.909], ["Ga", 0.1688, 0.1454, 0.4409], ["O", 0.7096, 0.1744, 0.7521], ["O", 0.3195, 0.6687, 0.5326], ["Nd", 0.8519, 0.2269, 0.8804], ["Nd", 0.5128, 0.1233, 0.8283], ["O", 0.2243, 0.2155, 0.0517]]}, "run_times": ["r²SCAN and HSE06 on the channel's crystal in our DFT code (8 atoms): 279 s on 16 vCPUs (AMD EPYC).", "melt, quench and vibrations of the glass with PET-MAD, 6 runs (105 atoms): 993 to 2,172 s each on 4 vCPUs (AMD EPYC, Intel Xeon).", "r²SCAN relaxation of the glass in our DFT code, 6 runs (105 atoms): 308 to 794 s each on 16 vCPUs (AMD EPYC, Intel Xeon).", "levels of the glass in our DFT code, once with HSE06 and twice with dielectric-dependent PBE0, 6 runs (105 atoms): 303 to 572 s each on 16 vCPUs (AMD EPYC, Intel Xeon).", "melt and quench of the insulator on the channel with PET-MAD, 10 runs (245 atoms): 1,145 to 1,378 s each on 16 vCPUs (AMD EPYC).", "r²SCAN relaxation of the stack in our DFT code, 10 runs (245 atoms): 418 to 848 s each on 16 vCPUs (AMD EPYC, Intel Xeon)."]}